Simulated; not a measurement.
{"formula": "MgGe(BO3)2", "space_group": "R-3", "property": "elastic stiffness", "method": {"name": "r²SCAN, from the stresses under strains of about 1% with the atoms relaxed, at 0 K", "program": "dft", "known_error": "In our tests of r²SCAN on semiconductors and insulators without moments, the bulk modulus was typically 6% from the measured one (167 crystals), and the shear modulus 4%, mostly too high (57)."}, "notes": ["The constants are the independent ones, in Voigt's notation, with x along a and y in the plane of a and b.", "The first three moduli are a polycrystal's, as Hill's means of Reuss's and Voigt's bounds, and they give the sound speeds and the Debye temperature. The hydrostatic bulk modulus is a single crystal's, in the limit of zero pressure. The minimum conductivity is Cahill's estimate of what vibrations alone would carry in the same solid fully disordered, at high temperature, and isn't the crystal's.", "An elastically stable crystal can still have unstable vibrations.", "The remaining notes are on the crystal's structure and ground state.", "The gap in r²SCAN is typically 20 to 30% too narrow, by our tests."], "structure": {"cell": {"a": 4.573, "c": 14.405}, "sites": [["Mg", "3a", 0, 0, 0], ["Ge", "3b", 0, 0, 0.5], ["B", "6c", 0, 0, 0.2418], ["O", "18f", 0.0219, 0.3112, 0.2441]], "relaxed_in": "r²SCAN", "starting_structure": "a calculated one, made by putting other elements into a structure from the Materials Project or the Crystallography Open Database and relaxing it with the learned potential PET-OMat"}, "values": {"bulk_modulus_GPa": 168, "shear_modulus_GPa": 107, "young_modulus_GPa": 265, "poisson_ratio": 0.24, "elastically_stable": true, "elastic_constants_GPa": {"C11": 418, "C12": 112, "C13": 71.3, "C33": 236, "C44": 75.3, "C14": 19.6, "C15": -1.7}, "density_g_per_cm3": 4.1, "hydrostatic_bulk_modulus_GPa": 160, "bulk_modulus_bounds_GPa": [160, 176], "shear_modulus_bounds_GPa": [99.6, 115], "universal_anisotropy_index": 0.88, "bulk_over_shear_modulus": 1.57, "young_moduli_along_x_y_z_GPa": [367, 367, 217], "linear_compressibilities_along_x_y_z_per_TPa": [1.43, 1.43, 3.36], "longitudinal_sound_speed_km_per_s": 8.72, "transverse_sound_speed_km_per_s": 5.12, "mean_sound_speed_km_per_s": 5.67, "debye_temperature_K": 821, "minimum_lattice_thermal_conductivity_W_per_m_K": 2.5}, "ground_state": {"method": "r²SCAN", "program": "dft", "energy_above_hull_meV_per_atom": 0, "magnetic_order": "none"}, "run_times": {"this_property": ["r²SCAN relaxation in a fixed cell for the elastic constants, 4 runs (10 atoms, 200 k-points): from 14 s to 28 s (both of those: 5 steps) on 4 vCPUs, summing to 83 s."]}}